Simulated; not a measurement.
{"formula": "Hf2Ru3Sb2", "space_group": "R3m", "property": "elastic stiffness", "method": {"name": "r²SCAN, from the stresses under strains of about 1% with the atoms relaxed, at 0 K", "program": "dft", "known_error": "In our tests of r²SCAN on semiconductors and insulators without moments, the bulk modulus was typically 6% from the measured one (167 crystals), and the shear modulus 4%, mostly too high (57)."}, "notes": ["The constants are the independent ones, in Voigt's notation, with x along a and y in the plane of a and b.", "The first three moduli are a polycrystal's, as Hill's means of Reuss's and Voigt's bounds, and they give the sound speeds and the Debye temperature. The hydrostatic bulk modulus is a single crystal's, in the limit of zero pressure. The minimum conductivity is Cahill's estimate of what vibrations alone would carry in the same solid fully disordered, at high temperature, and isn't the crystal's.", "An elastically stable crystal can still have unstable vibrations.", "The values leave out spin–orbit coupling."], "caution": "The crystal's structure or ground state is in some doubt; see the notes after the results.", "values": {"bulk_modulus_GPa": 188, "shear_modulus_GPa": 94.2, "young_modulus_GPa": 242, "poisson_ratio": 0.29, "elastically_stable": true, "elastic_constants_GPa": {"C11": 322, "C12": 126, "C13": 124, "C33": 300, "C44": 91.7, "C14": 4.5}, "density_g_per_cm3": 11.8, "hydrostatic_bulk_modulus_GPa": 188, "bulk_modulus_bounds_GPa": [188, 188], "shear_modulus_bounds_GPa": [94.0, 94.3], "universal_anisotropy_index": 0.01, "bulk_over_shear_modulus": 1.99, "young_moduli_along_x_y_z_GPa": [250, 250, 231], "linear_compressibilities_along_x_y_z_per_TPa": [1.7, 1.7, 1.92], "longitudinal_sound_speed_km_per_s": 5.14, "transverse_sound_speed_km_per_s": 2.82, "mean_sound_speed_km_per_s": 3.14, "debye_temperature_K": 356, "minimum_lattice_thermal_conductivity_W_per_m_K": 0.87}, "structure": {"cell": {"a": 4.481, "c": 21.853}, "sites": [["Hf", "3a", 0, 0, 0], ["Hf", "3a", 0, 0, 0.4928], ["Ru", "3a", 0, 0, 0.1245], ["Ru", "3a", 0, 0, 0.6189], ["Ru", "3a", 0, 0, 0.8731], ["Sb", "3a", 0, 0, 0.2517], ["Sb", "3a", 0, 0, 0.7433]], "relaxed_in": "r²SCAN", "starting_structure": "a calculated one from the Open Quantum Materials Database"}, "ground_state": {"method": "r²SCAN", "program": "dft", "energy_above_hull_meV_per_atom": 0, "magnetic_order": "none"}, "notes_on_the_results": {"notes": ["The remaining notes are on the crystal's structure and ground state.", "Without spin–orbit coupling, a narrow gap in r²SCAN of a compound of Sb, Te, Hg or Tl can be too wide as well as too narrow."]}, "run_times": {"this_property": ["r²SCAN relaxation in a fixed cell for the elastic constants, 4 runs (7 atoms, 500 k-points): from 32 s (4 steps) to 35 s (5 steps) on 16 vCPUs (AMD EPYC), summing to 2.3 min."]}}